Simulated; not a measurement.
{"formula": "MgTa2O6", "space_group": "P4_2/mnm", "property": "point defect", "of": {"defect": "F on O's site", "site": ["O", "8j", 0.2977, 0.2977, 0.3244]}, "method": {"name": "r²SCAN supercell at one k-point, searched from several starting structures in PBEsol, corrected for its size, and set against HSE06's band edges", "program": "VASP 6.6.1, with our DFT code for the band edges and the permittivity, and pydefect 0.10.1 for the correction", "known_error": "Twenty donors' levels were 0.15 eV from measured ones on average, but the seven deeper than 0.1 eV were 0.4 off and the worst 1.4; formation energies were 0.5 eV off for Schottky and Frenkel pairs, nearly all in halides, and a like calculation of neutral oxygen vacancies was 0.8 eV off."}, "notes": ["Charges from +1 to −1 were calculated, in a supercell of 90 atoms whose images lie 10.3 Å apart. There, at one mean-value k-point, away from Γ, VASP relaxed nine defect structures with PBEsol, and then, with r²SCAN, the best at each charge that the defect held. A relaxation stops, often at its first step in the second functional, once it is predicted to gain under 4 meV more in the first or 8 meV in the second, and that gain is counted. One that runs out of steps may have up to 50 meV left. The size correction (after Kumagai and Oba) uses a static permittivity of 31 to 32 by axis. Of two sites it is on the one that is lowest at a charge of +1, by 0.05 eV in PBEsol. Its other charges were started only there, and on another site its levels may differ.", "Only the nearest neighbours are listed, so longer bonds may be left out. In such a compound of Ta, HSE06's gap may be too wide as well as too narrow, and the levels' depths err with it. The edges' error also passes into the formation energies of charged states, and of those with a shallow or localised carrier.", "The remaining notes are on the crystal's structure and ground state.", "A real form can lie above another if it is made at high pressure or temperature. DFT can also misrank two forms, as r²SCAN puts rutile above anatase, and hcp Co above bcc.", "In a wide-gap oxide of Ti, V, Nb, Ta, Mo or W, the gap in r²SCAN is typically 0 to 15% below the measured edge of absorption, by our tests."], "caution": "Some of these results are doubtful; see the notes after them.", "values": {"host_band_gap_eV": 4.4, "stable_charges": [1], "further_charges_may_be_stable": true, "transition_levels": [], "formation_energy_with_fermi_level_at_valence_band_top_eV": {"+1": -3.28}, "formation_energy_with_fermi_level_in_mid_gap_eV": -1.08, "growth_for_these_energies": {"favours_the_defect": "most", "chemical_potentials_from_elements_at_0_K_eV": {"F": -4.61, "O": -4.28}, "in_equilibrium_with": ["solid Ta₂O₅ (structure by analogy)", "solid MgF₂ from the Materials Project", "solid Ta₄O₅ (structure by analogy)"]}}, "structure": {"cell": {"a": 4.724, "c": 9.191}, "sites": [["Mg", "2a", 0, 0, 0], ["Ta", "4e", 0, 0, 0.3322], ["O", "4f", 0.3106, 0.3106, 0], ["O", "8j", 0.2977, 0.2977, 0.3244]], "relaxed_in": "r²SCAN", "starting_structure": "a measured one from the Crystallography Open Database"}, "ground_state": {"method": "r²SCAN", "program": "our DFT code", "energy_above_hull_meV_per_atom": 6, "magnetic_order": "none"}, "notes_on_the_results": {"notes": ["Aligned by the mean electrostatic potential, HSE06's valence-band top lies 0.72 eV below r²SCAN's, and its conduction-band bottom 0.31 eV above r²SCAN's, whose gap is 3.37 eV with the supercell's settings. These values leave out spin–orbit coupling, which hardly changes the ground state's gap. Unless it is said below, a deep level stays put while those edges move, so its depth changes by that edge's shift.", "It isn't known whether the defect can turn negative.", "At a charge of +1, it has 1 Mg at 2.10 Å and 2 Ta at 2.19 Å, where O had 2 Ta at 1.98 Å and 1 Mg at 2.11 Å. At a charge of 0 the defect has the localised electron. It is shared by two Ta, which close from 3.09 to 2.89 Å and hold 39% and 36% of its orbital.", "The following capture's numbers are only for information, and aren't settled, since the energy of one of its two charges isn't. At a charge of 0 the defect can capture a hole from the valence-band top, which frees 4.01 eV. The atoms then move, by 2.9 amu^½ Å in mass-weighted distance, and give 1.19 eV to phonons, so the emission peaks at 2.82 eV. Of that relaxation, 0.34 eV is the correction for the cell's size, mostly for the ions' polarisation beyond it. The motion and its forces are only those within the cell. By the forces that set off that motion, the phonons' mean energy is 69 meV, and so the Huang–Rhys factor is 17. That makes the band 0.68 eV wide at half its height in the cold, and 0.73 eV at 300 K. The two states' parabolas cross 1.7 eV up, which is the classical barrier to capture without light. Any error in HSE06's gap passes into these energies.", "At a charge of −1 the extra electrons spread widely from each of the search's usual starting structures that settled in PBEsol, whose conduction band lies too low. So four distorted starting structures were relaxed again at a k-point where that band lies 0.22 eV higher. None gave a settled structure with those electrons localised in the gap. A DX centre isn't ruled out.", "An electron traps itself beside it by 0.40 eV, and in the perfect crystal by 0.30 eV, so the defect hardly binds it, and the energy and levels at a charge of 0 aren't counted.", "These numbers aren't settled, and are only for information. With the Fermi level at the valence-band top, the formation energy came out at 0.73 eV at a charge of 0. A localised carrier's energy is from an orbital of the distorted cell without it, and moves with its band edge from r²SCAN to HSE06. Counted from the valence-band top, the runs put the level (+1/0) at 4.01 eV.", "F₂ and O₂ are taken as no richer than at 1000 K and 1 bar, and all else is at 0 K. With the Fermi level less than 3.28 eV above the valence-band top its energy is below zero, so it would form until it had pushed the Fermi level back.", "The remaining notes are on the crystal's structure and ground state.", "The crystal lies 6 meV per atom above another structure of this formula, one built by analogy with a form of CdTa₂O₆, in space group Pbcn."]}, "run_times": {"this_property": ["Our DFT code, r²SCAN single point (18 atoms, 75 k-points): 5 s on 4 vCPUs (Intel Xeon 6975P-C).", "Our DFT code, HSE06 single point with band energies (18 atoms, 32 k-points, bands at 1 k-point): 23 s on 16 vCPUs (AMD EPYC).", "Our DFT code, r²SCAN single point with band energies (18 atoms, 108 k-points, bands at 4 k-points): 11 s on 4 vCPUs (AMD EPYC).", "Our DFT code, r²SCAN DFPT Γ-point phonons, permittivity and Born charges with their ground state (18 atoms, 75 k-points, further k-points of its own for the field's response): 22 s on 16 vCPUs (AMD EPYC).", "pydefect, finite-size charge corrections, 11 runs: 2 to 3 s each on 4 vCPUs, summing to 27 s.", "Its runs, timed or not, include those on the perfect crystal, and any on an element, but not those behind its hull of competing phases."]}}